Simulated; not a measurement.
{"formula": "NiBi", "space_group": "P6_3/mmc", "property": "surface energy and work function", "of": {"face": "(0 0 0 1)", "terminations": ["Bi, with Ni at 1.31 Å beneath it as cut", "Ni, with Bi at 1.31 Å beneath it as cut"]}, "method": {"name": "r²SCAN on a slab", "program": "dft", "known_error": "In our r²SCAN tests, work functions were 0.2 eV too low on average and up to 0.7 (37 faces of 16 crystals), and five elements' mean surface energies within 21% of measurement; compounds' are untested."}, "notes": ["The slab has no spin, so any moment that Ni would take up at the face is left out.", "The surface stress is rough: in our test on one face of a metal, it went from 0.8 to 1.9 N/m with the mesh and the thickness.", "The cut breaks 20.4 Ni–Bi (2.71 Å) and 6.8 Ni–Ni (2.62 Å) bonds per nm², for the two new faces together.", "The slab's two sides differ, so its energy and stress are their means, and any pair of numbers is in the order of the terminations.", "The slab is bare and stoichiometric. A learned potential (PET-OMat) chose its cut and starting positions, from which r²SCAN relaxed it, with its middle held. A reconstruction may have been missed, and no other thickness was tried.", "The values leave out spin–orbit coupling."], "structure": {"cell": {"a": 4.116, "c": 5.242}, "sites": [["Ni", "2a", 0, 0, 0], ["Bi", "2c", "1/3", "2/3", 0.25]], "relaxed_in": "r²SCAN", "starting_structure": "a calculated one from the Materials Project", "slab": {"atoms": 12, "thickness_A": 15.7, "surface_cell": {"a": 4.12, "b": 4.12, "gamma": 120.0}}}, "values": {"mean_surface_energy_J_per_m2": 1.1, "work_function_eV": [4.22, 4.3], "mean_tensile_surface_stress_averaged_over_directions_N_per_m": 1.4, "outer_atoms_move_out_from_slab_middle_A": [{"Bi": -0.03}, {"Ni": -0.25}]}, "ground_state": {"method": "r²SCAN", "program": "dft", "energy_above_hull_meV_per_atom": 24, "magnetic_order": "none"}, "notes_on_the_results": {"notes": ["Another cut of this face gives 1.07 J/m²."]}, "run_times": {"this_property": ["The learned potential PET-OMat, first guess at the structure, which DFT may not use (4 atoms): 9 s on 4 vCPUs (Intel Xeon).", "The learned potential PET-OMat, screening and relaxations of candidate slabs, 3 runs (at most 112 atoms): from 31 s (1 face) to 2.2 min (13 faces) on 16 vCPUs, summing to 3.3 min.", "r²SCAN relaxation in a fixed cell, 5 runs (cell with vacuum): from 12 s (12 atoms, 81 k-points, 5 steps) to 2.5 min (56 atoms, 20 k-points, 6 steps) on 16 vCPUs (AMD EPYC), summing to 4.8 min.", "r²SCAN single point, 6 runs: from 17 s (8 atoms, 1,456 k-points) to 2.3 min (56 atoms, 35 k-points, cell with vacuum) on 16 vCPUs (AMD EPYC), summing to 6.7 min.", "r²SCAN single point, 3 runs: from 11 s (4 atoms, 2,548 k-points) to 41 s (12 atoms, 196 k-points, cell with vacuum) on 4 vCPUs (AMD EPYC), summing to 91 s.", "Together these used 4.1 vCPU-hours.", "These runs were for 5 cuts of its faces together."]}}